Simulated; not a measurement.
{"formula": "Cs3NaTe2", "space_group": "Ibam", "property": "relaxed structure and formation energy", "method": {"name": "r²SCAN+rVV10", "program": "dft"}, "notes": ["The values with spin–orbit coupling rest on a further run, with no atom moved. All the others leave it out.", "The hull is built from a list of measured and predicted phases of these elements, in the same method. Most of those were relaxed by a learned potential and then loosely by DFT, which in a few left the potential's cell as it was.", "A label such as Cs1 counts that element's sites, in the structure's order.", "The formation energy is relative to bcc Cs, bcc Na and trigonal Te.", "Our list of phases has no other structure of this formula, so none was compared.", "The gap in r²SCAN+rVV10 is typically 20 to 30% too narrow, by our tests.", "With spin–orbit coupling a gap in r²SCAN+rVV10 is usually too narrow, so it needn't be nearer the real one than the gap without."], "values": {"formation_energy_eV_per_atom": -1.202, "energy_above_hull_meV_per_atom": 47, "cohesive_energy_eV_per_atom": 2.61, "band_gap_eV": 2.27, "gap_is_direct": false, "least_direct_gap_eV": 2.31, "density_g_per_cm3": 3.97, "volume_Å3_per_atom": 47.19, "magnetic_order": "none", "formation_energy_with_spin_orbit_eV_per_atom": -1.198, "band_gap_with_spin_orbit_eV": 2.14, "least_direct_gap_with_spin_orbit_eV": 2.17, "dimensions_of_bonding": 3, "is_polar": false, "nearest_neighbours_Å": {"Na–Te": 3.19, "Cs–Te": 3.7}, "neighbours": {"Cs1": "4 Te at 3.70 Å [CsTe₄ tetrahedron, angles 92 to 121°]", "Cs2": "4 Te (1 at 3.78, 1 at 3.80 and 2 at 4.01 Å) and 2 Na at 3.98 Å [CsTe₄, with angles of 84, 106, 117 and 148°; 1 more Te at 4.76 Å]", "Na": "4 Te at 3.19 Å [NaTe₄ tetrahedron, angles 106 to 113°]", "Te": "2 Na at 3.19 Å (74° apart) and 6 Cs at 3.70 to 4.01 Å"}, "shortest_distances_of_other_pairs_Å": {"Cs–Cs": 3.86, "Na–Na": 3.86}, "lowest_mixture_of_other_formulas": [{"formula": "Cs2Te", "space_group": "Pnma", "share_of_atoms": 0.5, "formation_energy_eV_per_atom": -1.257, "structure_is_from": "the Materials Project"}, {"formula": "CsNaTe", "space_group": "P4/nmm", "share_of_atoms": 0.5, "formation_energy_eV_per_atom": -1.241, "structure_is_from": "the Materials Project"}], "energy_above_that_mixture_meV_per_atom": 47}, "structure": {"cell": {"a": 8.661, "b": 16.948, "c": 7.715}, "sites": [["Cs", "4a", 0, 0, 0.25], ["Cs", "8j", 0.216, 0.3271, 0], ["Na", "4b", 0.5, 0, 0.25], ["Te", "8j", 0.2038, 0.6081, 0]], "relaxed_in": "r²SCAN+rVV10", "before_relaxation": {"source": "a calculated one from the Alexandria database", "space_group": "Ibam", "cell": {"a": 9.113, "b": 17.058, "c": 7.816}, "sites": [["Cs", "4a", 0, 0, 0.25], ["Cs", "8j", 0.1886, 0.3228, 0], ["Na", "4b", 0.5, 0, 0.25], ["Te", "8j", 0.2051, 0.6054, 0]]}}, "notes_on_the_results": {"notes": ["DFT reaches this structure both by itself and after a learned potential has taken the relaxation's first steps. No distortion of lower symmetry was looked for, except any that an order of spins or orbitals brings, so the crystal may be unstable against one.", "Through its 4 Te, Na shares edges with 2 Na. That count leaves out Cs.", "No moments survive from a start with parallel spins.", "The band gap is indirect, from a point near k = (0.52, 0, 0) to Γ. The least direct gap lies at Γ. Here k is in the reciprocal axes of the conventional cell."], "on_the_method": {"known_error": "On compounds with a large volume per atom in our tests, it missed measured formation enthalpies by 0.06 eV per atom and volumes by 1.7% on average. Its competing phases and elements may have used any of our builds. Put on one zero, their energies agreed within 0.13 meV per atom in nine of ten, but about one magnetic run in fifty ended in another state."}}, "run_times": {"relaxation_and_ground_state": ["The learned potential PET-MAD, first guess at the structure, which DFT may not use (12 atoms): 9 s on 4 vCPUs (AMD EPYC).", "r²SCAN+rVV10 single point, 3 runs (12 atoms, 16 k-points): from 8 s to 29 s (spin-polarised) on 4 vCPUs (Intel Xeon), summing to 65 s.", "r²SCAN+rVV10 relaxation, 2 runs (12 atoms, 16 k-points, 7 steps): 28 to 30 s each on 4 vCPUs (Intel Xeon).", "r²SCAN+rVV10 relaxation (12 atoms, 75 k-points, 2 steps): 10 s on 16 vCPUs (Intel Xeon).", "r²SCAN+rVV10 single point with band energies (12 atoms, 16 k-points, bands at 33 k-points): 8 s on 16 vCPUs (Intel Xeon).", "r²SCAN+rVV10 single point with band energies (12 atoms, 16 k-points, bands at 12 k-points): 12 s on 4 vCPUs (Intel Xeon).", "r²SCAN+rVV10+SOC single point with band energies, 2 runs (12 atoms, 16 k-points): 12 s (bands at 8 k-points) and 30 s (with a search for the band edges over many further k-points) on 16 vCPUs (Intel Xeon).", "Together these used 26 vCPU-minutes."]}}